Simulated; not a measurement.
{"material": "amorphous SiO₂ on Si₃Ge", "family": "amorphous insulators on silicon, germanium and other cubic channels", "design": {"channel": "Si3Ge", "host": "Si", "guest": null, "share": 0.4, "nitrogen": 0}, "what": "one periodic stack of amorphous SiO₂ and Si₃Ge(001), with two interfaces", "formula": "Ge24O104Si108", "method": "A stack is periodic, with two abrupt interfaces on Si₃Ge(001), and has no native oxide, interlayer, hydrogen or fixed charge. The insulator has just enough extra anions to take the electrons of the faces' cut bonds. The channel is an unstrained, ordered cell of eight atoms, and not a random alloy. The insulator was melted and quenched between the faces by the learned potential PET-MAD, with every mass set to 25 u, under restraints that keep the channel whole, its back bonds free of anions, the anions apart and the film unpolarised. Then r²SCAN relaxed it for up to about eight steps at one k-point, with the channel's inner planes held, and lined up the two sides by the potentials at their atoms. The insulator's edges are medians over 6 cells of the glass alone, which PET-MAD quenched and r²SCAN relaxed. They are from PBE0 with 1/ε∞ of exact exchange, in one snapshot of PET-MAD's zero-point and 300 K vibrations. The channel's edges are HSE06's at r²SCAN's lattice, with the valence edge raised as spin–orbit coupling raises r²SCAN's. The code is our DFT code, but for the channel's lattice and spin–orbit shift and the glass's ε∞, which are VASP's.", "check_against_measurements": {"summary": "This method failed its check, against internal photoemission from one group on 12 channels and photoemission from seven groups on silicon. Between channels, a change in the insulator's conduction edge over the channel's valence edge was 0.68 eV off (root mean square), where 0.5 was allowed and predicting no change gives 0.70. A change of insulator was 0.69 eV off for electrons, against 0.64, and 0.87 for holes, against 0.92. Without silica, both were about twice as far off as predicting no change. Against internal photoemission, the conduction edges of insulators other than silica lay 0.5 eV too low on silicon, on average, and 0.5 eV too high on germanium. Barriers for holes were 0.7 eV too high on average, and Al₂O₃'s and HfO₂'s on silicon 0.9 to 2.3 eV too high. Nine of the alloy channels weren't compared, SiGe among them. The channel's gap, which the barrier for electrons subtracts, is unchecked, as are the density, the permittivity and the bonds.", "properties": {}}, "caveats": ["The potential feels no long-range field, and it sets where the ions near the interface end up, and so the interface's dipole. Melting eight pairs again in r²SCAN moved their mean barriers by up to 0.7 eV, and the standard errors leave that out.", "A stack has a gap if r²SCAN gives it over 0.3 eV at its one k-point. The others are averaged in, and the mean is unsound if they are the majority.", "By our own rule, a cell is partly crystallised if its cations' strongest Bragg peak is over half a perfect crystal's. Glassy ones have 0.15 to 0.4 of it, and some lie between.", "The hybrid's gaps of these glasses can miss those of real films by about 2 eV either way. Silica's is 9.9 eV against a measured 8.9 (Afanas'ev and Stesmans, 2000)."], "against_photoemission": "This very pair wasn't compared. In the check's SiO₂ on Si, the insulator's conduction edge over the channel's valence edge is 0.11 eV below the median of 3 series of measurements (whose values span 0.2 eV), and the barrier for holes is 1.13 eV above the median of 5 series of measurements (whose values span 0.5 eV). This design may miss by another amount.", "this_stack": {"electron_barrier_ev": 2.487, "hole_barrier_ev": 6.428, "r2scan_gap_at_one_k_point_ev": 0.794}, "mean_of_all_stacks": {"electron_barrier_ev": 3.341, "hole_barrier_ev": 5.574, "percent_with_a_gap": 80.0}, "partly_crystallised": false, "strongest_bragg_peak_of_the_cations": 0.213, "mean_atom_of_the_channel_faces": {"bonds_to_insulator_anions": 2.0, "bonds_to_insulator_cations": 0.0, "bonds_along_the_face": 0.0, "share_with_under_four_bonds": 0.0}, "largest_force_left_ev_angstrom": 0.139, "quench_ps": 13.8, "structure_from_learned_potential": {"lattice_angstrom": [[10.99, 0.0, 0.0], [0.0, 10.99, 0.0], [0.0, 0.0, 33.43]], "sites_fractional": [["Si", 0.9637, 0.0005, 0.4188], ["Si", 0.2671, 0.2899, 0.4155], ["Si", 0.0002, 0.5143, 0.4148], ["Si", 0.2106, 0.7122, 0.4179], ["Si", 0.5241, 0.0209, 0.4117], ["Si", 0.724, 0.2344, 0.4097], ["Si", 0.4772, 0.4876, 0.4188], ["Si", 0.7828, 0.777, 0.4144], ["Ge", 0.1211, 0.3818, 0.3714], ["Si", 0.3731, 0.134, 0.3751], ["Ge", 0.1162, 0.8785, 0.3791], ["Si", 0.3695, 0.6265, 0.3757], ["Ge", 0.6136, 0.3809, 0.3726], ["Si", 0.8713, 0.1301, 0.3706], ["Ge", 0.6262, 0.8702, 0.3732], ["Si", 0.8805, 0.6352, 0.371], ["Si", 0.0009, 0.2507, 0.3299], ["Ge", 0.2487, 0.0016, 0.3332], ["Si", 0.0039, 0.7554, 0.3299], ["Ge", 0.2514, 0.5037, 0.3294], ["Si", 0.496, 0.2498, 0.3298], ["Ge", 0.7494, 0.9995, 0.3291], ["Si", 0.4962, 0.7476, 0.3317], ["Ge", 0.75, 0.5046, 0.331], ["Si", 0.1236, 0.1264, 0.2877], ["Si", 0.3764, 0.3736, 0.2877], ["Si", 0.1236, 0.6264, 0.2877], ["Si", 0.3764, 0.8736, 0.2877], ["Si", 0.6236, 0.1264, 0.2877], ["Si", 0.8764, 0.3736, 0.2877], ["Si", 0.6236, 0.6264, 0.2877], ["Si", 0.8764, 0.8736, 0.2877], ["Si", 0.9986, 0.0014, 0.2475], ["Si", 0.2514, 0.2486, 0.2475], ["Si", 0.9986, 0.5014, 0.2475], ["Si", 0.2514, 0.7486, 0.2475], ["Si", 0.4986, 0.0014, 0.2475], ["Si", 0.7514, 0.2486, 0.2475], ["Si", 0.4986, 0.5014, 0.2475], ["Si", 0.7514, 0.7486, 0.2475], ["Ge", 0.1236, 0.3736, 0.2064], ["Si", 0.3764, 0.1264, 0.2064], ["Ge", 0.1236, 0.8736, 0.2064], ["Si", 0.3764, 0.6264, 0.2064], ["Ge", 0.6236, 0.3736, 0.2064], ["Si", 0.8764, 0.1264, 0.2064], ["Ge", 0.6236, 0.8736, 0.2064], ["Si", 0.8764, 0.6264, 0.2064], ["Si", 0.9986, 0.2486, 0.1644], ["Ge", 0.2514, 0.0014, 0.1644], ["Si", 0.9986, 0.7486, 0.1644], ["Ge", 0.2514, 0.5014, 0.1644], ["Si", 0.4986, 0.2486, 0.1644], ["Ge", 0.7514, 0.0014, 0.1644], ["Si", 0.4986, 0.7486, 0.1644], ["Ge", 0.7514, 0.5014, 0.1644], ["Si", 0.1236, 0.1264, 0.1233], ["Si", 0.3764, 0.3736, 0.1233], ["Si", 0.1236, 0.6264, 0.1233], ["Si", 0.3764, 0.8736, 0.1233], ["Si", 0.6236, 0.1264, 0.1233], ["Si", 0.8764, 0.3736, 0.1233], ["Si", 0.6236, 0.6264, 0.1233], ["Si", 0.8764, 0.8736, 0.1233], ["Si", 0.0017, 0.9997, 0.0829], ["Si", 0.2534, 0.2454, 0.0842], ["Si", 0.0011, 0.4987, 0.0842], ["Si", 0.2487, 0.7503, 0.0873], ["Si", 0.5106, 0.9963, 0.0825], ["Si", 0.754, 0.2459, 0.0832], ["Si", 0.5069, 0.4916, 0.0831], ["Si", 0.7505, 0.7508, 0.0828], ["Ge", 0.1296, 0.3708, 0.0443], ["Si", 0.3781, 0.1186, 0.0458], ["Ge", 0.1096, 0.8507, 0.0447], ["Si", 0.3886, 0.6387, 0.0517], ["Ge", 0.6192, 0.35, 0.0399], ["Si", 0.8924, 0.1381, 0.0426], ["Ge", 0.6434, 0.8783, 0.0366], ["Si", 0.8703, 0.6193, 0.045], ["Si", 0.9889, 0.2834, 0.0], ["Ge", 0.2666, 0.9646, 0.0126], ["Si", 0.0069, 0.7038, 0.9999], ["Ge", 0.2471, 0.5291, 0.0138], ["Si", 0.4989, 0.2112, 0.9979], ["Ge", 0.8124, 0.9979, 0.9956], ["Si", 0.4817, 0.7682, 0.0055], ["Ge", 0.7619, 0.4784, 0.0039], ["O", 0.391, 0.2656, 0.8508], ["O", 0.8006, 0.3289, 0.6943], ["Si", 0.846, 0.3954, 0.7334], ["Si", 0.6486, 0.9902, 0.6004], ["Si", 0.0816, 0.977, 0.6356], ["O", 0.6098, 0.1342, 0.504], ["O", 0.8283, 0.9048, 0.7152], ["Si", 0.2896, 0.3679, 0.6325], ["O", 0.9385, 0.1461, 0.7452], ["Si", 0.7184, 0.6298, 0.6392], ["O", 0.6103, 0.925, 0.9119], ["O", 0.1508, 0.8961, 0.6025], ["O", 0.804, 0.7275, 0.6628], ["Si", 0.6676, 0.6026, 0.4814], ["O", 0.0639, 0.6085, 0.8927], ["O", 0.1211, 0.6137, 0.9967], ["O", 0.7635, 0.0318, 0.7787], ["O", 0.1543, 0.9442, 0.7548], ["Si", 0.4675, 0.6939, 0.6745], ["O", 0.6941, 0.6664, 0.5938], ["Si", 0.8918, 0.7937, 0.8388], ["O", 0.3514, 0.1255, 0.9022], ["Si", 0.6298, 0.8188, 0.8776], ["O", 0.5637, 0.2595, 0.5681], ["Si", 0.0765, 0.961, 0.9491], ["O", 0.5111, 0.4934, 0.922], ["O", 0.5485, 0.3943, 0.8032], ["O", 0.8827, 0.379, 0.9894], ["O", 0.1269, 0.8292, 0.9336], ["O", 0.3661, 0.5643, 0.8019], ["O", 0.3697, 0.1724, 0.4723], ["Si", 0.3105, 0.4864, 0.7146], ["O", 0.3152, 0.9123, 0.8143], ["O", 0.1872, 0.0288, 0.9718], ["O", 0.9642, 0.8224, 0.8803], ["O", 0.5881, 0.1603, 0.8978], ["O", 0.7669, 0.2859, 0.4521], ["O", 0.3373, 0.492, 0.6122], ["Si", 0.2845, 0.252, 0.8855], ["O", 0.2598, 0.7493, 0.4627], ["Si", 0.6759, 0.1982, 0.5419], ["O", 0.7371, 0.5357, 0.8079], ["O", 0.222, 0.9754, 0.4797], ["O", 0.3897, 0.0565, 0.53], ["Si", 0.2117, 0.0355, 0.7202], ["O", 0.5516, 0.0955, 0.9723], ["O", 0.3678, 0.3917, 0.4321], ["Si", 0.8288, 0.8724, 0.6662], ["O", 0.649, 0.2904, 0.6388], ["O", 0.8989, 0.3004, 0.6217], ["Si", 0.8362, 0.3694, 0.4855], ["O", 0.1516, 0.1647, 0.5173], ["O", 0.4942, 0.9762, 0.4582], ["O", 0.214, 0.6722, 0.5856], ["O", 0.5197, 0.9203, 0.7707], ["Si", 0.0422, 0.2356, 0.7253], ["O", 0.9596, 0.9388, 0.9795], ["O", 0.7197, 0.5409, 0.957], ["O", 0.9, 0.1923, 0.8232], ["O", 0.1633, 0.0045, 0.6759], ["O", 0.3825, 0.7239, 0.637], ["Si", 0.4628, 0.9252, 0.8158], ["O", 0.174, 0.7248, 0.7961], ["O", 0.8026, 0.5352, 0.7369], ["O", 0.3072, 0.836, 0.5392], ["O", 0.9961, 0.0841, 0.4585], ["O", 0.6348, 0.6883, 0.8998], ["Si", 0.0212, 0.5521, 0.8492], ["O", 0.4392, 0.313, 0.9697], ["O", 0.2033, 0.5317, 0.7454], ["Si", 0.7133, 0.6155, 0.7666], ["O", 0.5181, 0.8234, 0.846], ["O", 0.3599, 0.0169, 0.7208], ["Si", 0.0347, 0.2455, 0.6302], ["Si", 0.4358, 0.8929, 0.7312], ["O", 0.922, 0.4599, 0.4505], ["Si", 0.3955, 0.4266, 0.9421], ["Si", 0.481, 0.0847, 0.4912], ["Si", 0.8113, 0.892, 0.7629], ["O", 0.8685, 0.89, 0.4318], ["O", 0.5474, 0.5452, 0.4581], ["O", 0.738, 0.7597, 0.7687], ["Si", 0.6915, 0.3965, 0.81], ["O", 0.7728, 0.2949, 0.528], ["O", 0.162, 0.2542, 0.448], ["Si", 0.0349, 0.1932, 0.9134], ["O", 0.5436, 0.0779, 0.6207], ["Si", 0.5928, 0.7251, 0.5637], ["Si", 0.1861, 0.8047, 0.5664], ["Si", 0.8416, 0.1568, 0.7804], ["Si", 0.8754, 0.2994, 0.8566], ["O", 0.7536, 0.8278, 0.8519], ["Si", 0.7804, 0.3522, 0.6456], ["O", 0.0368, 0.2425, 0.6785], ["O", 0.2962, 0.3731, 0.912], ["O", 0.384, 0.6049, 0.701], ["O", 0.949, 0.4247, 0.8533], ["O", 0.9308, 0.6532, 0.8298], ["Si", 0.6013, 0.6015, 0.9367], ["O", 0.9171, 0.8708, 0.7976], ["O", 0.9892, 0.3679, 0.7428], ["O", 0.4077, 0.4123, 0.7425], ["O", 0.7812, 0.4979, 0.6412], ["O", 0.3271, 0.5249, 0.9687], ["O", 0.9475, 0.7057, 0.9546], ["Si", 0.2229, 0.8401, 0.4982], ["O", 0.1391, 0.2353, 0.8818], ["O", 0.6261, 0.1266, 0.4199], ["Si", 0.3497, 0.6335, 0.5995], ["O", 0.5915, 0.6226, 0.6643], ["O", 0.1573, 0.3189, 0.6166], ["O", 0.4641, 0.6545, 0.5705], ["O", 0.9645, 0.9037, 0.6518], ["O", 0.4986, 0.0543, 0.8354], ["O", 0.1075, 0.6103, 0.4297], ["O", 0.3796, 0.8647, 0.9916], ["O", 0.9035, 0.2432, 0.8996], ["O", 0.0991, 0.8071, 0.5261], ["O", 0.0555, 0.242, 0.9589], ["O", 0.2618, 0.3996, 0.6798], ["O", 0.9685, 0.2997, 0.4973], ["Si", 0.5359, 0.2255, 0.614], ["O", 0.0333, 0.0476, 0.9133], ["O", 0.723, 0.0827, 0.5708], ["Si", 0.0267, 0.7361, 0.914], ["O", 0.7706, 0.3112, 0.7727], ["O", 0.5351, 0.6856, 0.9701], ["Si", 0.4655, 0.1481, 0.87], ["O", 0.7316, 0.332, 0.8508], ["O", 0.7673, 0.0646, 0.9487], ["O", 0.7539, 0.4946, 0.497], ["O", 0.3353, 0.7953, 0.7469], ["O", 0.6287, 0.6913, 0.5186], ["Si", 0.6299, 0.0606, 0.9312], ["Si", 0.4713, 0.493, 0.7767], ["O", 0.5946, 0.8701, 0.577], ["O", 0.5698, 0.5915, 0.759], ["O", 0.172, 0.1725, 0.7362], ["O", 0.402, 0.2715, 0.6296], ["Si", 0.2726, 0.0975, 0.5018], ["O", 0.0438, 0.1058, 0.6158], ["O", 0.507, 0.8218, 0.6965], ["Si", 0.2219, 0.5844, 0.7903], ["Si", 0.237, 0.8461, 0.7786], ["Si", 0.0607, 0.2036, 0.4793], ["O", 0.1391, 0.5154, 0.8232], ["O", 0.7314, 0.9461, 0.6392], ["O", 0.7349, 0.6987, 0.452]]}, "structure_after_r2scan": {"lattice_angstrom": [[10.99, 0.0, 0.0], [0.0, 10.99, 0.0], [0.0, 0.0, 33.43]], "sites_fractional": [["Si", 0.9658, 0.9965, 0.4143], ["Si", 0.2694, 0.2863, 0.4092], ["Si", 0.004, 0.5174, 0.4105], ["Si", 0.2148, 0.7151, 0.4133], ["Si", 0.527, 0.0225, 0.4076], ["Si", 0.7277, 0.2341, 0.4049], ["Si", 0.4771, 0.4868, 0.4137], ["Si", 0.7821, 0.7751, 0.4093], ["Ge", 0.1206, 0.3811, 0.369], ["Si", 0.375, 0.1322, 0.3724], ["Ge", 0.1184, 0.8789, 0.3767], ["Si", 0.3718, 0.629, 0.3732], ["Ge", 0.6159, 0.3815, 0.3701], ["Si", 0.8745, 0.1294, 0.3681], ["Ge", 0.6254, 0.8694, 0.3708], ["Si", 0.8819, 0.6348, 0.3682], ["Si", 0.0016, 0.2505, 0.3281], ["Ge", 0.2497, 0.0015, 0.3314], ["Si", 0.0049, 0.7559, 0.3283], ["Ge", 0.2525, 0.5049, 0.3281], ["Si", 0.4974, 0.25, 0.3283], ["Ge", 0.7503, 0.9997, 0.3277], ["Si", 0.4968, 0.7476, 0.3297], ["Ge", 0.7514, 0.5051, 0.3292], ["Si", 0.1236, 0.1264, 0.2877], ["Si", 0.3764, 0.3736, 0.2877], ["Si", 0.1236, 0.6264, 0.2877], ["Si", 0.3764, 0.8736, 0.2877], ["Si", 0.6236, 0.1264, 0.2877], ["Si", 0.8764, 0.3736, 0.2877], ["Si", 0.6236, 0.6264, 0.2877], ["Si", 0.8764, 0.8736, 0.2877], ["Si", 0.9986, 0.0014, 0.2475], ["Si", 0.2514, 0.2486, 0.2475], ["Si", 0.9986, 0.5014, 0.2475], ["Si", 0.2514, 0.7486, 0.2475], ["Si", 0.4986, 0.0014, 0.2475], ["Si", 0.7514, 0.2486, 0.2475], ["Si", 0.4986, 0.5014, 0.2475], ["Si", 0.7514, 0.7486, 0.2475], ["Ge", 0.1236, 0.3736, 0.2064], ["Si", 0.3764, 0.1264, 0.2064], ["Ge", 0.1236, 0.8736, 0.2064], ["Si", 0.3764, 0.6264, 0.2064], ["Ge", 0.6236, 0.3736, 0.2064], ["Si", 0.8764, 0.1264, 0.2064], ["Ge", 0.6236, 0.8736, 0.2064], ["Si", 0.8764, 0.6264, 0.2064], ["Si", 0.9986, 0.2486, 0.1644], ["Ge", 0.2514, 0.0014, 0.1644], ["Si", 0.9986, 0.7486, 0.1644], ["Ge", 0.2514, 0.5014, 0.1644], ["Si", 0.4986, 0.2486, 0.1644], ["Ge", 0.7514, 0.0014, 0.1644], ["Si", 0.4986, 0.7486, 0.1644], ["Ge", 0.7514, 0.5014, 0.1644], ["Si", 0.1236, 0.1264, 0.1233], ["Si", 0.3764, 0.3736, 0.1233], ["Si", 0.1236, 0.6264, 0.1233], ["Si", 0.3764, 0.8736, 0.1233], ["Si", 0.6236, 0.1264, 0.1233], ["Si", 0.8764, 0.3736, 0.1233], ["Si", 0.6236, 0.6264, 0.1233], ["Si", 0.8764, 0.8736, 0.1233], ["Si", 0.002, 0.9983, 0.0814], ["Si", 0.2528, 0.2455, 0.0829], ["Si", 0.0027, 0.4965, 0.0833], ["Si", 0.2477, 0.751, 0.0861], ["Si", 0.5107, 0.9958, 0.0812], ["Si", 0.7529, 0.2463, 0.0819], ["Si", 0.5047, 0.4923, 0.082], ["Si", 0.7511, 0.7493, 0.0817], ["Ge", 0.1299, 0.3706, 0.0408], ["Si", 0.3749, 0.1155, 0.0433], ["Ge", 0.1093, 0.85, 0.0411], ["Si", 0.3857, 0.6387, 0.0491], ["Ge", 0.6169, 0.3497, 0.0369], ["Si", 0.8915, 0.1377, 0.0402], ["Ge", 0.642, 0.8749, 0.0343], ["Si", 0.8716, 0.6164, 0.0434], ["Si", 0.986, 0.2826, 0.9969], ["Ge", 0.2664, 0.9621, 0.0078], ["Si", 0.005, 0.6988, 0.997], ["Ge", 0.2431, 0.5332, 0.0104], ["Si", 0.4954, 0.2073, 0.9949], ["Ge", 0.8108, 0.9998, 0.9918], ["Si", 0.4794, 0.7672, 0.0021], ["Ge", 0.7641, 0.4755, 0.0017], ["O", 0.3836, 0.2559, 0.8465], ["O", 0.7987, 0.328, 0.6885], ["Si", 0.8372, 0.3926, 0.7289], ["Si", 0.6522, 0.989, 0.5946], ["Si", 0.0801, 0.9779, 0.6314], ["O", 0.6249, 0.1296, 0.4987], ["O", 0.8279, 0.9016, 0.7099], ["Si", 0.29, 0.3675, 0.6246], ["O", 0.9281, 0.1453, 0.7375], ["Si", 0.715, 0.629, 0.6348], ["O", 0.6039, 0.9177, 0.9073], ["O", 0.1545, 0.903, 0.5978], ["O", 0.8045, 0.7245, 0.6573], ["Si", 0.6683, 0.5986, 0.4762], ["O", 0.0504, 0.6068, 0.8867], ["O", 0.1206, 0.613, 0.9875], ["O", 0.7547, 0.0288, 0.771], ["O", 0.1439, 0.9415, 0.7503], ["Si", 0.4633, 0.6927, 0.67], ["O", 0.6891, 0.6668, 0.5896], ["Si", 0.8766, 0.7883, 0.8346], ["O", 0.3418, 0.1236, 0.8998], ["Si", 0.6205, 0.809, 0.8744], ["O", 0.5728, 0.259, 0.5611], ["Si", 0.0749, 0.9576, 0.9441], ["O", 0.5114, 0.4895, 0.9188], ["O", 0.5396, 0.3897, 0.7979], ["O", 0.8815, 0.3772, 0.9829], ["O", 0.1181, 0.8257, 0.9257], ["O", 0.3512, 0.5572, 0.795], ["O", 0.3856, 0.1774, 0.4684], ["Si", 0.3077, 0.4804, 0.7082], ["O", 0.3001, 0.8886, 0.8098], ["O", 0.1902, 0.0211, 0.965], ["O", 0.9415, 0.8144, 0.877], ["O", 0.5822, 0.1473, 0.8917], ["O", 0.7763, 0.2867, 0.4463], ["O", 0.3329, 0.4932, 0.6041], ["Si", 0.2801, 0.2519, 0.8829], ["O", 0.2639, 0.7537, 0.4582], ["Si", 0.6879, 0.1962, 0.5368], ["O", 0.7279, 0.5291, 0.8025], ["O", 0.2376, 0.9817, 0.4732], ["O", 0.4001, 0.0599, 0.5259], ["Si", 0.2046, 0.0341, 0.717], ["O", 0.5466, 0.0935, 0.9674], ["O", 0.3671, 0.3904, 0.4255], ["Si", 0.8287, 0.8693, 0.6613], ["O", 0.6491, 0.2884, 0.6325], ["O", 0.8987, 0.3019, 0.6162], ["Si", 0.8445, 0.3691, 0.4802], ["O", 0.161, 0.1633, 0.513], ["O", 0.5013, 0.9764, 0.4542], ["O", 0.215, 0.6791, 0.5789], ["O", 0.5049, 0.9064, 0.7687], ["Si", 0.035, 0.2364, 0.7206], ["O", 0.9571, 0.9412, 0.9736], ["O", 0.7189, 0.5392, 0.9547], ["O", 0.8948, 0.189, 0.816], ["O", 0.1578, 0.0047, 0.6723], ["O", 0.3843, 0.7234, 0.631], ["Si", 0.4465, 0.908, 0.814], ["O", 0.154, 0.7124, 0.785], ["O", 0.7901, 0.5312, 0.7313], ["O", 0.313, 0.8436, 0.5343], ["O", 0.0032, 0.0765, 0.4543], ["O", 0.6378, 0.6796, 0.896], ["Si", 0.0078, 0.5484, 0.844], ["O", 0.4352, 0.3051, 0.9648], ["O", 0.1953, 0.5177, 0.738], ["Si", 0.7033, 0.6113, 0.762], ["O", 0.5039, 0.8081, 0.844], ["O", 0.3526, 0.0143, 0.7177], ["Si", 0.0344, 0.248, 0.6255], ["Si", 0.4251, 0.8876, 0.7281], ["O", 0.9289, 0.4644, 0.4473], ["Si", 0.3955, 0.4235, 0.9394], ["Si", 0.4927, 0.0853, 0.4873], ["Si", 0.8042, 0.8872, 0.7576], ["O", 0.8683, 0.8876, 0.4264], ["O", 0.5475, 0.5424, 0.4532], ["O", 0.73, 0.7551, 0.7606], ["Si", 0.6822, 0.3903, 0.8054], ["O", 0.7849, 0.2926, 0.523], ["O", 0.1716, 0.2421, 0.4431], ["Si", 0.0317, 0.1897, 0.9096], ["O", 0.5452, 0.0773, 0.6131], ["Si", 0.593, 0.7255, 0.5579], ["Si", 0.1901, 0.8139, 0.561], ["Si", 0.8338, 0.1529, 0.774], ["Si", 0.8685, 0.2919, 0.8512], ["O", 0.735, 0.8209, 0.8435], ["Si", 0.7792, 0.3517, 0.6403], ["O", 0.0395, 0.2521, 0.6738], ["O", 0.2982, 0.3754, 0.9071], ["O", 0.3754, 0.6021, 0.6943], ["O", 0.9347, 0.421, 0.8469], ["O", 0.9193, 0.6499, 0.8233], ["Si", 0.6003, 0.598, 0.9346], ["O", 0.9059, 0.8664, 0.7932], ["O", 0.9803, 0.3667, 0.7387], ["O", 0.4061, 0.409, 0.7359], ["O", 0.7768, 0.4967, 0.6348], ["O", 0.3287, 0.5209, 0.9661], ["O", 0.9396, 0.7037, 0.9518], ["Si", 0.2306, 0.8484, 0.4929], ["O", 0.1343, 0.24, 0.8779], ["O", 0.6293, 0.1275, 0.4152], ["Si", 0.3489, 0.6359, 0.5932], ["O", 0.5889, 0.623, 0.6603], ["O", 0.1565, 0.3184, 0.6095], ["O", 0.4619, 0.6576, 0.5636], ["O", 0.9629, 0.8998, 0.6449], ["O", 0.4736, 0.0394, 0.8326], ["O", 0.1134, 0.6118, 0.4243], ["O", 0.379, 0.863, 0.9856], ["O", 0.9, 0.2341, 0.8932], ["O", 0.1051, 0.8207, 0.5203], ["O", 0.0493, 0.2369, 0.9549], ["O", 0.2674, 0.3946, 0.6721], ["O", 0.9774, 0.2965, 0.4903], ["Si", 0.5383, 0.2247, 0.6065], ["O", 0.0366, 0.0446, 0.9071], ["O", 0.7319, 0.0811, 0.5663], ["Si", 0.0135, 0.7322, 0.9105], ["O", 0.7597, 0.3061, 0.7664], ["O", 0.5314, 0.6879, 0.965], ["Si", 0.4544, 0.1379, 0.8672], ["O", 0.7234, 0.3199, 0.8446], ["O", 0.7629, 0.058, 0.9433], ["O", 0.7548, 0.4906, 0.4913], ["O", 0.3193, 0.7908, 0.7392], ["O", 0.6316, 0.6884, 0.5135], ["Si", 0.6243, 0.0533, 0.9275], ["Si", 0.4622, 0.4885, 0.7719], ["O", 0.5988, 0.8718, 0.5696], ["O", 0.5588, 0.5903, 0.755], ["O", 0.1634, 0.1712, 0.7319], ["O", 0.4025, 0.2723, 0.6191], ["Si", 0.2852, 0.1033, 0.4969], ["O", 0.0409, 0.1071, 0.6122], ["O", 0.4983, 0.8206, 0.6926], ["Si", 0.2068, 0.5734, 0.7831], ["Si", 0.2219, 0.8356, 0.7724], ["Si", 0.0685, 0.1964, 0.4747], ["O", 0.1225, 0.5088, 0.8162], ["O", 0.7305, 0.9416, 0.6338], ["O", 0.7331, 0.6946, 0.4463]]}, "definitions": "The barrier for holes is the channel's valence edge less the insulator's, and that for electrons is the insulator's conduction edge less the channel's. By our own rule, the glass's valence edge passes over one filled level for every 20 anions, which in oxides usually puts it 0.2 to 0.7 eV under the highest, and with nitrogen can put it further. Its conduction edge passes over up to as many empty levels that are spread over fewer than ten atoms.", "run_times": ["r²SCAN and HSE06 on the channel's crystal in our DFT code (8 atoms): 120 s on 16 vCPUs (Intel Xeon).", "melt, quench and vibrations of the glass with PET-MAD, 6 runs (117 atoms): 2,438 to 2,602 s each on 4 vCPUs (AMD EPYC).", "r²SCAN relaxation of the glass in our DFT code, 6 runs (117 atoms): 114 to 294 s each on 16 vCPUs (AMD EPYC, Intel Xeon).", "levels of the glass in our DFT code, once with HSE06 and twice with dielectric-dependent PBE0, 6 runs (117 atoms): 205 to 374 s each on 16 vCPUs (AMD EPYC, Intel Xeon).", "melt and quench of the insulator on the channel with PET-MAD, 10 runs (236 atoms): 714 to 3,580 s each on 16 vCPUs (AMD EPYC, Intel Xeon).", "r²SCAN relaxation of the stack in our DFT code, 10 runs (236 atoms): 109 to 450 s each on 16 vCPUs (AMD EPYC, Intel Xeon)."]}